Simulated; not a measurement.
{"formula": "BaB2Se4", "space_group": "Cccm", "property": "point defect", "of": {"defect": "Br on Se's site", "site": ["Se", "8l", 0.2495, 0.8894, 0]}, "method": {"name": "r²SCAN+rVV10 supercell at one k-point, searched from several starting structures in PBEsol, corrected for its size, and set against HSE06's band edges", "program": "VASP 6.6.1, with our DFT code for the band edges and the permittivity, and pydefect 0.10.1 for the correction"}, "notes": ["Charges from +1 to −1 were calculated, in a supercell of 56 atoms whose images lie 11.1 Å apart. There, at one mean-value k-point, away from Γ, VASP relaxed 14 defect structures with PBEsol, and then, with r²SCAN+rVV10, the best at each charge that the defect held. A relaxation stops, often at its first step in the second functional, once it is predicted to gain under 4 meV more in the first or 8 meV in the second, and that gain is counted. One that runs out of steps may have up to 50 meV left. The size correction (after Kumagai and Oba) uses a static permittivity of 7.5 to 9.9 by axis. Of two sites it is on the one that is lowest at a charge of +1, by 0.01 eV in PBEsol. Its other charges were started only there, and on another site its levels may differ.", "Br₂ is taken as no richer than at 1000 K and 1 bar, and all else is at 0 K.", "The remaining notes are on the crystal's structure and ground state.", "The crystal lies 16 meV per atom above another structure of this formula, one built by analogy with a form of BaB₂S₄, in space group Cc.", "The gap in r²SCAN+rVV10 is typically 20 to 30% too narrow, by our tests."], "caution": "Some of these results are doubtful; see the notes after them.", "structure": {"cell": {"a": 5.542, "b": 11.079, "c": 11.089}, "sites": [["Ba", "4a", 0, 0, 0.25], ["B", "8l", 0.0002, 0.2517, 0], ["Se", "8k", 0.25, 0.25, 0.1393], ["Se", "8l", 0.2495, 0.8894, 0]], "relaxed_in": "r²SCAN+rVV10", "starting_structure": "a calculated one, made by putting other elements into a structure from the Materials Project or the Crystallography Open Database and relaxing it with the learned potential PET-OMat"}, "values": {"host_band_gap_eV": 2.54, "stable_charges": [1, 0], "transition_levels": [{"charges": "+1/0", "above_valence_band_eV": 1.99, "below_conduction_band_eV": 0.55}], "formation_energy_with_fermi_level_at_valence_band_top_eV": {"+1": 0.51, "0": 2.5, "-1": 5.52}, "formation_energy_with_fermi_level_in_mid_gap_eV": 1.77, "growth_for_these_energies": {"favours_the_defect": "most", "chemical_potentials_from_elements_at_0_K_eV": {"Br": -1.42, "Se": -0.13}, "in_equilibrium_with": ["the phases into which the crystal would decompose, in its place", "solid BSe from our own calculations", "solid Ba₂B₄Se₁₃ from the Materials Project", "solid Ba₇B₄Se₁₃ from the Materials Project", "solid BaBr₂ from the Materials Project"]}, "unpaired_electrons": {"+1": 0, "0": 1}, "capture_of_a_carrier": {"charge_before": 0, "captures": "hole", "zero_phonon_line_eV": 1.99, "relaxation_energy_eV": 0.33, "mean_phonon_energy_meV": 49, "huang_rhys_factor": 6.8, "classical_barrier_to_nonradiative_capture_eV": 2.05, "emission_peak_if_radiative_eV": 1.66, "emission_width_at_300_K_eV": 0.35}}, "ground_state": {"method": "r²SCAN+rVV10", "program": "our DFT code", "energy_above_hull_meV_per_atom": 16, "magnetic_order": "none"}, "notes_on_the_results": {"notes": ["Aligned by the mean electrostatic potential, HSE06's valence-band top lies 0.30 eV below r²SCAN+rVV10's, and its conduction-band bottom 0.36 eV above r²SCAN+rVV10's, whose gap is 1.87 eV with the supercell's settings. Unless it is said below, a deep level stays put while those edges move, so its depth changes by that edge's shift.", "No negative state was found to be stable in the gap (though the crossing (0/−1) lies only 0.49 eV inside the conduction band).", "At a charge of +1, it has 1 B at 2.08 Å, where Se had 2 B at 2.08 Å (of which 1 B is now 3.14 Å away), and lies 0.4 Å off the site. At a charge of 0, with one unpaired electron and 61% of the atoms' spin on one B, it has 1 B at 2.08 Å, where Se had 2 B at 2.08 Å (of which 1 B is now 3.33 Å away), and lies 0.5 Å off the site, and one B atom has moved 0.8 Å away from the defect's site.", "At a charge of −1 it or the atoms near it can rearrange, but the best such structure that was found misses being stable by 0.49 eV where it comes nearest: it has 1 B at 2.09 Å, where Se had 2 B at 2.08 Å (of which 1 B is now 3.72 Å away), and lies 0.4 Å off the site, and one B atom has moved 1.2 Å away from the defect's site.", "These energies put the crystal 13 meV per atom above its competing phases of other formulas, which is within the functional's error, so it is taken as level with them, which narrows the chemical potentials' range or fixes them.", "At a charge of 0 the defect can capture a hole from the valence-band top, which frees 1.99 eV. The atoms then move, by 2.1 amu^½ Å in mass-weighted distance, and give 0.33 eV to phonons, so the emission peaks at 1.66 eV. Of that relaxation, 0.12 eV is the correction for the cell's size, mostly for the ions' polarisation beyond it. The motion and its forces are only those within the cell. By the forces that set off that motion, the phonons' mean energy is 49 meV, and so the Huang–Rhys factor is 6.8. That makes the band 0.30 eV wide at half its height in the cold, and 0.35 eV at 300 K. The two states' parabolas cross 2.1 eV up, which is the classical barrier to capture without light. Any error in HSE06's gap passes into these energies. Stiff modes rule the phonons' mean energy, so the Huang–Rhys factor is a lower bound. In our tests in GaN, this method's emission peaks were 0.15 to 0.9 eV too low.", "At a charge of −1 the extra electrons spread widely from each of the search's usual starting structures that settled in PBEsol, whose conduction band lies too low. So four distorted starting structures were relaxed again at a k-point where that band lies 0.54 eV higher. The lowest structure that kept those electrons localised was relaxed in r²SCAN+rVV10 at the usual k-point, and kept them there too.", "Only the nearest neighbours are listed, so longer bonds may be left out. HSE06 often makes so wide a gap too narrow, by a few tenths of an eV or, in the widest, by over 2 eV, so levels may lie further from one edge or both than is given, and one just inside the true gap may be missed. The edges' error also passes into the formation energies of charged states, and of those with a shallow or localised carrier."], "on_the_method": {"known_error": "Twenty donors' levels were 0.15 eV from measured ones on average, but the seven deeper than 0.1 eV were 0.4 off and the worst 1.4; formation energies were 0.5 eV off for Schottky and Frenkel pairs, nearly all in halides, and a like calculation of neutral oxygen vacancies was 0.8 eV off."}}, "run_times": {"this_property": ["Our DFT code, r²SCAN single point, 2 runs (14 atoms): 9 s (24 k-points) and 20 s (144 k-points) on 4 vCPUs (AMD EPYC).", "Our DFT code, r²SCAN single point with band energies (14 atoms, 24 k-points, bands at 56 k-points): 12 s on 16 vCPUs (AMD EPYC).", "Our DFT code, r²SCAN single point with band energies, 2 runs (14 atoms): 12 s (81 k-points, bands at 4 k-points) and 13 s (24 k-points, bands at 8 k-points) on 4 vCPUs.", "Our DFT code, HSE06 single point with band energies (14 atoms, 24 k-points, bands at 1 k-point): 96 s on 16 vCPUs (Intel Xeon).", "Our DFT code, r²SCAN DFPT Γ-point phonons, permittivity and Born charges with their ground state (14 atoms, 48 k-points, further k-points of its own for the field's response): 2.6 min on 16 vCPUs (Intel Xeon).", "pydefect, finite-size charge corrections, 23 runs: 2 to 3 s each on 4 vCPUs (AMD EPYC), summing to 53 s.", "Its runs, timed or not, include those on the perfect crystal, and any on an element, but not those behind its hull of competing phases."]}}